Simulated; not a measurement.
{"formula": "Cu13Al3", "space_group": "Amm2", "property": "plasma frequency and Fermi velocity", "method": {"name": "r²SCAN", "program": "The DFT code and BoltzTraP2 26.3.1", "known_error": "In our tests on 28 metals, its plasma frequencies missed the measured ones by 13% in the median and were mostly too high, most of all in the magnets Fe and FeSn, at 1.7 and 2.6 times the measured."}, "notes": ["BoltzTraP2 interpolated the bands from 9139 irreducible k-points. The sums over the Fermi surface are at 300 K, without spin–orbit coupling. The plasma frequency is Drude's, unscreened. All electrons are taken to have one mean free path λ, which isn't calculated. Correlations that make electrons heavier are left out."], "values": {"plasma_frequency_eV": 7.04, "rms_fermi_velocity_1e5_m_per_s": 8.91, "resistivity_times_mean_free_path_1e-16_ohm_m2": 9.27, "lowest_plasma_frequency_eV": 6.8, "highest_plasma_frequency_eV": 7.44, "resistivity_times_mean_free_path_along_best_axis_1e-16_ohm_m2": 8.64, "resistivity_times_mean_free_path_along_worst_axis_1e-16_ohm_m2": 9.64}, "structure": {"cell": {"a": 7.326, "b": 7.141, "c": 7.316}, "sites": [["Cu", "2a", 0, 0, 0.001], ["Cu", "2a", 0, 0, 0.4976], ["Cu", "2b", 0.5, 0, 0], ["Cu", "4c", 0.2495, 0, 0.2437], ["Cu", "4d", 0, 0.245, 0.2486], ["Cu", "4e", 0.5, 0.2433, 0.7432], ["Cu", "8f", 0.2489, 0.2471, 0.4983], ["Al", "2b", 0.5, 0, 0.4806], ["Al", "4c", 0.2419, 0, 0.7549]], "relaxed_in": "r²SCAN", "starting_structure": "a calculated one from the Alexandria database"}, "ground_state": {"method": "r²SCAN", "program": "dft", "energy_above_hull_meV_per_atom": 29, "magnetic_order": "none"}, "notes_on_the_results": {"notes": ["The plasma frequency is 7.44 eV along a, 6.87 along b and 6.80 along c, with a root mean square of 7.04. On their own k-mesh, these sums have 0.29 states per eV and atom at the Fermi level.", "The resistivity times λ is 8.64 × 10⁻¹⁶ Ω m² along a, 9.60 along b and 9.64 along c, with a harmonic mean of 9.27."]}, "run_times": {"this_property": ["r²SCAN single point with band energies, 33 runs (16 atoms, 256 k-points): from 27 s (bands at 320 k-points) to 2.4 min (bands at 571 k-points) on 16 vCPUs, summing to 41 min.", "BoltzTraP2, band interpolation and Boltzmann transport, 4 runs (16 atoms): from 8 s (8 bands, 80 irreducible k-points) to 17 s (8 bands, 1,266 irreducible k-points) on 4 vCPUs (Intel Xeon), summing to 46 s.", "BoltzTraP2, band interpolation and Boltzmann transport, 2 runs (16 atoms, 8 bands): 39 s (3,268 irreducible k-points) and 4.5 min (9,139 irreducible k-points) on 32 vCPUs.", "Together these used 14 vCPU-hours."]}}